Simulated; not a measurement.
{"material": "amorphous SiO₂/largely crystalline HfO₂ with an oxide layer of 75% Gd and 25% Lu", "family": "dipole layers between amorphous silica and largely crystalline hafnia", "design": {"dopant": "Gd", "codopant": "Lu", "share": 25}, "added_cations_1e14_per_cm2": {"Gd": 5.44, "Lu": 1.81}, "method": "Learned potentials made this structure. NEP89 quenched the two films, and PET-MAD relaxed them, and then, with every mass set to 25 u, melted the middle of the stack at 5000 K, held it at 3200 K for 4.5 ps, cooled it to 1400 K in 9 ps and then to 100 K, and relaxed it. r²SCAN in VASP at 420 eV (PAW, Γ point, dipole correction) then relaxed it for up to 12 steps, towards 0.12 eV/Å. Atoms tagged 0 stayed where the potentials put them, and those tagged 2 moved as one body. A threshold shift is the vacuum step of a blank, which is the same stack with a layer of HfO₂, less this stack's. The learned potential is poor for open 4f shells, so it melted Y in place of Gd, and only the DFT relaxation tells the two apart. There Gd is trivalent, with its 4f electrons held in the core, so their levels are left out of the gap. Our DFT code has no PAW file of Eu, Gd or Yb with 4f in the core, so VASP calculated these cells. The undoped ones are our DFT code's.", "check_against_measurements": "This method missed its check: for six elements, differences between mean shifts were 0.32 V off, where 0.25 was allowed and predicting no change gives 0.44. That supports a large change's direction, and not its size. The other quantities are unchecked. Measured with Gd alone, in other stacks: about −0.35 V from a cap of unknown dose, though +0.11 V without the gate's silicon overlayer (Caraveo-Frescas et al., Applied Physics Letters, 2012). No measured shift was compared for Lu.", "limits": "There is no silicon channel, gate metal or fixed charge, and the layer was put at the interface by hand. The potentials have no explicit long-range electrostatics. PET-MAD's energies favour large dipoles more than r²SCAN's do, so it probably exaggerates differences between layers. The slab's free faces can set its gap. The melt's height is fixed by an assumed volume for each oxide, which the added thickness mostly repeats.", "note": "This is one small glass. Its step scatters from glass to glass by 0.6 to 1.2 V, depending on the layer, so only the mean of many is a prediction. A state's shares are of its weight inside VASP's PAW spheres, and another division would give other shares.", "zero_of_the_shifts": "The blank only adds HfO₂ to HfO₂, which should shift nothing, yet its vacuum step lies 0.26 ± 0.05 V from that of the stack with no layer, for an unknown cause. So the zero of these shifts is unsure by about that much, and those from the blank were mostly more negative than the measured ones.", "threshold_shift_of_all_cells_V": {"mean": -0.464, "standard_error": 0.085, "cells": 128, "mean_from_the_stack_with_no_layer": -0.2}, "r2SCAN": {"vacuum_step_hafnia_less_silica_eV": -1.486, "slab_gap_eV": 4.088, "highest_filled_state_shares": {"O": 0.89, "Si": 0.01, "Hf": 0.0, "Lu": 0.0, "Gd": 0.1}, "lowest_empty_state_shares": {"O": 0.14, "Si": 0.0, "Hf": 0.86, "Lu": 0.0, "Gd": 0.0}, "threshold_shift_V": -0.355, "largest_force_left_eV_per_angstrom": 0.191, "dopants": {"Gd": {"effective_coordination_number": 4.87, "oxygen_bond_angstrom": 2.286, "share_of_its_oxygens_on_Si": 0.68, "share_of_its_oxygens_on_Hf": 0.27}, "Lu": {"effective_coordination_number": 5.83, "oxygen_bond_angstrom": 2.276, "share_of_its_oxygens_on_Si": 0.5, "share_of_its_oxygens_on_Hf": 0.58}}, "Si_O_Si_bridges": 38, "oxygens_on_one_Si": 20, "O_O_bonds": 0}, "structure_from_the_learned_potentials": {"cell_angstrom": [10.5, 10.5, 29.0], "elements": "O Si O Si O O Si Si O Si O Si O O O O Si O O O O Si Si O O O Si O O O O O Si O O O O Si O O O O Si O O Si Si Si O O O Si O O Si O O O O O O Si Si O O O O O Si Si Si Si O Hf O O Hf O O O Hf Hf O O O Hf O Hf O Hf O O Hf O O O O Hf O O O O O Hf Hf O O Hf Hf O O Hf Hf O Hf O O Hf O O O O O O O O Hf O Hf O Hf O O O O O O Hf O O O Hf Hf Hf O O O O Lu O Lu Gd O Gd Gd Gd O O O Gd O Gd O O", "tags": "00111000011111000101011110011001010101110110101111110011011000000000001111222222211212111121222212111111212122222222212111122221112212121111211111111111111111111111", "positions_angstrom": [[10.264, 2.8, 5.469], [2.263, 7.018, 7.013], [5.574, 5.131, 15.171], [0.036, 7.424, 13.979], [6.973, 3.428, 11.122], [3.798, 2.827, 8.258], [10.419, 5.594, 7.508], [8.931, 3.667, 5.977], [3.517, 6.931, 6.01], [5.025, 5.303, 16.68], [6.199, 10.042, 11.048], [3.758, 2.527, 9.848], [8.642, 1.823, 12.474], [1.0, 1.9, 12.972], [2.628, 7.058, 8.593], [5.298, 7.05, 7.834], [6.586, 6.3, 8.426], [1.181, 5.074, 10.857], [7.691, 7.498, 8.491], [9.259, 6.549, 10.677], [1.378, 5.684, 6.83], [9.66, 0.792, 16.531], [6.106, 10.33, 12.651], [9.126, 2.505, 9.955], [0.534, 0.271, 11.046], [4.754, 1.205, 6.316], [3.985, 2.627, 6.654], [3.996, 9.153, 9.83], [9.809, 10.401, 17.92], [5.816, 10.239, 8.287], [1.142, 0.468, 6.099], [4.365, 3.859, 10.602], [9.658, 3.0, 8.539], [5.638, 1.241, 13.332], [2.437, 2.69, 6.105], [3.681, 6.936, 11.086], [10.167, 6.987, 8.285], [10.299, 5.542, 11.481], [5.442, 5.092, 12.493], [7.498, 9.917, 13.368], [7.506, 3.908, 5.191], [1.57, 8.417, 10.543], [5.175, 10.247, 9.808], [3.308, 9.922, 7.409], [9.336, 4.315, 11.929], [5.055, 7.336, 6.246], [0.548, 9.539, 9.978], [9.102, 7.505, 9.372], [6.28, 5.682, 9.909], [3.556, 1.664, 15.367], [9.514, 8.996, 9.858], [5.834, 4.558, 11.004], [1.452, 8.335, 6.505], [1.031, 9.946, 8.505], [3.018, 7.857, 9.979], [2.357, 2.19, 10.611], [5.306, 8.948, 6.023], [4.681, 1.252, 10.076], [0.447, 6.298, 12.842], [5.923, 6.235, 5.381], [10.247, 4.506, 8.691], [1.723, 9.815, 7.084], [6.281, 4.722, 5.952], [6.855, 5.044, 7.442], [4.933, 3.802, 6.024], [8.547, 2.899, 7.36], [9.44, 5.187, 6.287], [0.447, 2.175, 7.954], [0.943, 2.064, 6.384], [4.836, 10.209, 6.981], [1.775, 1.137, 11.738], [8.536, 2.991, 11.413], [5.304, 0.148, 17.69], [4.24, 2.123, 17.242], [0.581, 6.207, 23.746], [0.576, 8.649, 23.807], [9.33, 2.261, 23.384], [2.326, 6.256, 21.787], [4.076, 6.206, 23.744], [2.328, 1.009, 21.803], [2.327, 7.502, 23.376], [7.701, 3.54, 17.282], [6.092, 2.564, 16.35], [9.327, 8.981, 21.994], [2.854, 0.185, 12.417], [5.83, 2.261, 23.385], [4.055, 10.241, 20.175], [5.833, 0.702, 19.638], [4.115, 6.616, 16.883], [2.188, 6.157, 19.64], [5.824, 6.26, 21.786], [8.17, 4.686, 15.861], [0.58, 4.844, 22.269], [2.328, 3.727, 21.988], [7.578, 8.649, 23.809], [0.578, 3.406, 23.803], [4.344, 2.099, 19.287], [9.327, 7.505, 23.377], [7.628, 10.261, 20.163], [3.938, 4.082, 16.755], [5.431, 7.956, 18.919], [6.698, 7.822, 15.661], [2.306, 10.14, 18.16], [9.486, 6.123, 19.631], [4.078, 10.096, 22.285], [0.606, 4.892, 20.133], [9.33, 6.257, 21.79], [2.327, 1.06, 19.584], [7.579, 10.097, 22.287], [5.829, 3.732, 21.99], [7.579, 0.964, 23.762], [2.328, 2.259, 23.385], [0.578, 10.096, 22.286], [9.332, 3.727, 21.985], [7.581, 4.843, 22.266], [0.581, 0.962, 23.762], [4.076, 8.647, 23.805], [9.174, 1.076, 19.598], [4.079, 0.961, 23.76], [7.598, 5.538, 20.147], [9.286, 4.608, 18.282], [6.174, 5.104, 17.863], [4.034, 5.334, 20.067], [5.829, 8.985, 21.997], [7.581, 3.406, 23.8], [5.828, 1.013, 21.803], [5.827, 7.503, 23.376], [0.572, 6.87, 15.445], [5.778, 6.215, 19.64], [0.57, 7.437, 20.109], [4.077, 4.843, 22.268], [2.327, 8.982, 21.994], [0.403, 2.193, 19.584], [9.329, 1.008, 21.804], [0.574, 10.21, 20.152], [7.576, 6.209, 23.74], [4.019, 9.204, 15.832], [0.621, 8.828, 18.675], [9.492, 7.542, 18.138], [9.407, 2.255, 17.248], [4.077, 3.404, 23.801], [1.773, 2.392, 14.771], [3.983, 8.828, 17.745], [0.606, 3.574, 18.017], [8.946, 7.5, 14.123], [3.311, 6.822, 13.988], [8.435, 0.244, 15.662], [2.241, 2.273, 17.879], [2.29, 5.604, 15.776], [1.718, 5.241, 17.916], [5.071, 3.091, 14.304], [2.948, 9.077, 13.869], [2.359, 7.742, 18.401], [8.618, 6.762, 16.107], [2.826, 5.351, 12.185], [9.514, 0.188, 13.486], [0.962, 3.757, 15.938], [2.969, 3.897, 13.996], [5.165, 9.134, 13.37], [5.561, 6.907, 13.881], [7.472, 2.093, 19.099], [6.312, 9.885, 15.448], [0.392, 0.888, 15.476], [0.666, 8.898, 13.663]]}, "structure_after_r2SCAN": {"cell_angstrom": [10.5, 10.5, 29.0], "elements": "O Si O Si O O Si Si O Si O Si O O O O Si O O O O Si Si O O O Si O O O O O Si O O O O Si O O O O Si O O Si Si Si O O O Si O O Si O O O O O O Si Si O O O O O Si Si Si Si O Hf O O Hf O O O Hf Hf O O O Hf O Hf O Hf O O Hf O O O O Hf O O O O O Hf Hf O O Hf Hf O O Hf Hf O Hf O O Hf O O O O O O O O Hf O Hf O Hf O O O O O O Hf O O O Hf Hf Hf O O O O Lu O Lu Gd O Gd Gd Gd O O O Gd O Gd O O", "tags": "00111000011111000101011110011001010101110110101111110011011000000000001111222222211212111121222212111111212122222222212111122221112212121111211111111111111111111111", "positions_angstrom": [[10.264, 2.8, 5.469], [2.263, 7.018, 7.013], [5.573, 5.124, 15.024], [0.037, 7.335, 13.901], [6.942, 3.355, 10.96], [3.798, 2.827, 8.258], [10.419, 5.594, 7.508], [8.931, 3.667, 5.977], [3.517, 6.931, 6.01], [5.058, 5.266, 16.539], [6.225, 10.022, 10.976], [3.734, 2.516, 9.829], [8.52, 1.756, 12.4], [0.779, 2.223, 12.791], [2.628, 7.058, 8.593], [5.298, 7.05, 7.834], [6.586, 6.3, 8.426], [1.118, 5.018, 10.764], [7.691, 7.498, 8.491], [9.232, 6.536, 10.659], [1.378, 5.684, 6.83], [9.732, 0.71, 16.337], [6.075, 10.332, 12.571], [9.153, 2.452, 9.937], [0.529, 0.274, 11.048], [4.754, 1.205, 6.316], [3.985, 2.627, 6.654], [3.985, 9.154, 9.833], [9.88, 10.296, 17.702], [5.816, 10.239, 8.287], [1.142, 0.468, 6.099], [4.342, 3.851, 10.557], [9.658, 3.0, 8.539], [5.652, 1.266, 13.203], [2.437, 2.69, 6.105], [3.718, 6.902, 11.051], [10.167, 6.987, 8.285], [10.248, 5.479, 11.423], [5.476, 4.992, 12.448], [7.432, 9.811, 13.28], [7.506, 3.908, 5.191], [1.593, 8.423, 10.552], [5.164, 10.243, 9.785], [3.308, 9.922, 7.409], [9.238, 4.289, 11.861], [5.055, 7.336, 6.246], [0.56, 9.535, 9.979], [9.1, 7.505, 9.368], [6.27, 5.68, 9.9], [3.585, 1.618, 15.268], [9.53, 8.987, 9.878], [5.828, 4.51, 10.944], [1.452, 8.335, 6.505], [1.031, 9.946, 8.505], [3.031, 7.843, 9.975], [2.313, 2.215, 10.556], [5.306, 8.948, 6.023], [4.623, 1.225, 10.094], [0.442, 6.192, 12.778], [5.923, 6.235, 5.381], [10.247, 4.506, 8.691], [1.723, 9.815, 7.084], [6.281, 4.722, 5.952], [6.855, 5.044, 7.442], [4.933, 3.802, 6.024], [8.547, 2.899, 7.36], [9.44, 5.187, 6.287], [0.447, 2.175, 7.954], [0.943, 2.064, 6.384], [4.836, 10.209, 6.981], [1.62, 1.316, 11.733], [8.486, 2.938, 11.355], [5.367, 0.098, 17.524], [4.259, 2.077, 17.094], [0.6, 6.049, 23.5], [0.595, 8.491, 23.561], [9.35, 2.103, 23.139], [2.346, 6.098, 21.541], [4.096, 6.048, 23.498], [2.347, 0.85, 21.557], [2.346, 7.344, 23.13], [7.738, 3.428, 17.04], [6.099, 2.504, 16.18], [9.347, 8.823, 21.748], [2.611, 0.548, 12.758], [5.849, 2.103, 23.139], [4.096, 10.061, 19.904], [5.893, 0.618, 19.431], [4.137, 6.545, 16.835], [2.208, 6.038, 19.415], [5.844, 6.102, 21.54], [8.185, 4.46, 15.556], [0.599, 4.685, 22.023], [2.347, 3.568, 21.742], [7.598, 8.491, 23.563], [0.598, 3.247, 23.558], [4.374, 1.974, 19.146], [9.347, 7.346, 23.132], [7.667, 10.144, 19.948], [3.994, 4.027, 16.643], [5.519, 7.864, 18.802], [6.673, 7.758, 15.508], [2.293, 10.088, 17.962], [9.496, 6.013, 19.401], [4.097, 9.937, 22.039], [0.616, 4.754, 19.893], [9.35, 6.098, 21.544], [2.334, 0.974, 19.376], [7.599, 9.939, 22.042], [5.849, 3.573, 21.744], [7.599, 0.805, 23.516], [2.348, 2.1, 23.139], [0.597, 9.937, 22.04], [9.351, 3.569, 21.74], [7.601, 4.685, 22.021], [0.601, 0.804, 23.516], [4.096, 8.489, 23.56], [9.214, 0.947, 19.395], [4.099, 0.803, 23.515], [7.619, 5.383, 19.928], [9.302, 4.577, 17.988], [6.289, 5.054, 17.634], [4.058, 5.214, 19.836], [5.849, 8.827, 21.752], [7.601, 3.248, 23.554], [5.848, 0.854, 21.557], [5.847, 7.345, 23.13], [0.6, 6.788, 15.352], [5.804, 6.086, 19.424], [0.584, 7.295, 19.893], [4.097, 4.684, 22.022], [2.346, 8.823, 21.748], [0.402, 2.068, 19.377], [9.348, 0.85, 21.558], [0.566, 10.082, 19.949], [7.596, 6.05, 23.494], [4.017, 9.132, 15.817], [0.64, 8.709, 18.487], [9.483, 7.459, 17.965], [9.473, 2.177, 17.042], [4.097, 3.246, 23.555], [1.818, 2.288, 14.528], [4.029, 8.789, 17.738], [0.624, 3.486, 17.812], [8.944, 7.4, 14.022], [3.262, 6.8, 13.93], [8.472, 0.192, 15.502], [2.293, 2.266, 17.791], [2.313, 5.509, 15.625], [1.675, 5.208, 17.69], [5.096, 3.083, 14.186], [2.882, 9.126, 13.925], [2.423, 7.701, 18.333], [8.547, 6.581, 15.976], [2.768, 5.295, 12.105], [9.458, 0.084, 13.334], [1.07, 3.62, 15.769], [3.031, 3.825, 13.872], [5.048, 9.191, 13.253], [5.517, 6.911, 13.7], [7.508, 1.961, 18.877], [6.293, 9.856, 15.375], [0.467, 0.796, 15.28], [0.634, 8.805, 13.545]]}, "run_times": ["melt and quench of 2 cells with the learned potential PET-MAD, 64 runs (164 atoms): 1,991 to 5,593 s each on 4 vCPUs (AMD EPYC, Intel Xeon).", "r²SCAN relaxation in VASP, 128 runs (164 atoms): 2,190 to 6,919 s each on 16 vCPUs (AMD EPYC, Intel Xeon).", "a step, with no result as it stopped with an error, 8 runs: 3,705 to 4,633 s each on 16 vCPUs (AMD EPYC, Intel Xeon)."]}